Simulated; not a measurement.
{"formula": "IrPTe", "space_group": "Pbca", "property": "infrared spectrum", "method": {"name": "r²SCAN, from the harmonic vibrations at Γ and the Born charges", "program": "dft", "known_error": "In our tests of r²SCAN on 200 measured infrared and Raman lines of 41 crystals, half of the frequencies were within 1.6% and nine in ten within 7%, soft ones worst, but no intensity was compared with a measurement."}, "notes": ["By symmetry, the optical modes are 9Ag + 9B1g + 9B2g + 9B3g, seen in Raman spectra alone; 8B1u + 8B2u + 8B3u, seen in infrared spectra alone; and 9Au, seen in neither.", "Only a few kinds of bond are examined in naming a mode's motion, so it may also stretch others.", "The lines are at their harmonic, transverse frequencies. Stability away from Γ wasn't calculated. Intensities are areas, averaged over directions and for a mole of the formula as it's written. A relative one has the largest as 100, and is null where symmetry forbids the line. Brackets give the direction of the field that is absorbed. Only the main shares of the kinetic energy are given.", "The values leave out spin–orbit coupling.", "The remaining notes are on the crystal's structure and ground state.", "A real form can lie above another if it is made at high pressure or temperature. DFT can also misrank two forms, as r²SCAN puts rutile above anatase, and hcp Co above bcc."], "caution": "Some of these results are doubtful; see the notes after them.", "values": {"infrared_active_lines": 24, "strongest_line_cm-1": 369, "its_intensity_km_per_mol": 183, "total_intensity_km_per_mol": 1159, "highest_polar_longitudinal_frequency_cm-1": 408, "lines": [{"frequency_cm-1": 62, "symmetry": "Ag", "relative_intensity": null, "raman_active": true, "kinetic_energy": "Ir 59%, Te 31%"}, {"frequency_cm-1": 74, "symmetry": "B1g", "relative_intensity": null, "raman_active": true, "kinetic_energy": "Ir 65%, Te 24%"}, {"frequency_cm-1": 77, "symmetry": "B1u (∥ c)", "relative_intensity": 0, "raman_active": false, "kinetic_energy": "Te 49%, Ir 47%"}, {"frequency_cm-1": 79, "symmetry": "Au", "relative_intensity": null, "raman_active": false, "kinetic_energy": "Te 51%, Ir 45%"}, {"frequency_cm-1": 102, "symmetry": "B3g", "relative_intensity": null, "raman_active": true, "kinetic_energy": "Ir 62%, Te 34%"}, {"frequency_cm-1": 114, "symmetry": "B3u (∥ a)", "relative_intensity": 0, "raman_active": false, "kinetic_energy": "Ir 64%, Te 33%"}, {"frequency_cm-1": 115, "symmetry": "Ag", "relative_intensity": null, "raman_active": true, "kinetic_energy": "Ir 56%, Te 41%"}, {"frequency_cm-1": 116, "symmetry": "B2g", "relative_intensity": null, "raman_active": true, "kinetic_energy": "Ir 55%, Te 41%"}, {"frequency_cm-1": 119, "symmetry": "B3g", "relative_intensity": null, "raman_active": true, "kinetic_energy": "Ir 68%, Te 26%"}, {"frequency_cm-1": 121, "symmetry": "Au", "relative_intensity": null, "raman_active": false, "kinetic_energy": "Ir 69%, Te 28%"}, {"frequency_cm-1": 122, "symmetry": "B2g", "relative_intensity": null, "raman_active": true, "kinetic_energy": "Ir 70%, Te 27%"}, {"frequency_cm-1": 132, "symmetry": "B1g", "relative_intensity": null, "raman_active": true, "kinetic_energy": "Ir 78%, Te 20%"}, {"frequency_cm-1": 136, "symmetry": "B2u (∥ b)", "relative_intensity": 0, "raman_active": false, "kinetic_energy": "Ir 58%, Te 42%"}, {"frequency_cm-1": 137, "symmetry": "B3g", "relative_intensity": null, "raman_active": true, "kinetic_energy": "Te 52%, Ir 47%"}, {"frequency_cm-1": 139, "symmetry": "Au", "relative_intensity": null, "raman_active": false, "kinetic_energy": "Ir 81%, Te 17%"}, {"frequency_cm-1": 140, "symmetry": "B2u (∥ b)", "relative_intensity": 1, "raman_active": false, "kinetic_energy": "Ir 86%"}, {"frequency_cm-1": 141, "symmetry": "B3u (∥ a)", "relative_intensity": 0, "raman_active": false, "kinetic_energy": "Ir 71%, Te 29%"}, {"frequency_cm-1": 145, "symmetry": "B2g", "relative_intensity": null, "raman_active": true, "kinetic_energy": "Ir 79%, Te 19%"}, {"frequency_cm-1": 151, "symmetry": "B1g", "relative_intensity": null, "raman_active": true, "kinetic_energy": "Ir 51%, Te 45%"}, {"frequency_cm-1": 157, "symmetry": "B1u (∥ c)", "relative_intensity": 2, "raman_active": false, "kinetic_energy": "Ir 90%"}, {"frequency_cm-1": 159, "symmetry": "Au", "relative_intensity": null, "raman_active": false, "kinetic_energy": "Te 81%, Ir 17%"}, {"frequency_cm-1": 160, "symmetry": "Ag", "relative_intensity": null, "raman_active": true, "kinetic_energy": "Ir 89%"}, {"frequency_cm-1": 162, "symmetry": "B3u (∥ a)", "relative_intensity": 10, "raman_active": false, "kinetic_energy": "Te 71%, Ir 26%"}, {"frequency_cm-1": 162, "symmetry": "B3g", "relative_intensity": null, "raman_active": true, "kinetic_energy": "Te 67%, Ir 29%"}, {"frequency_cm-1": 170, "symmetry": "B1g", "relative_intensity": null, "raman_active": true, "kinetic_energy": "Ir 67%, Te 33%"}, {"frequency_cm-1": 170, "symmetry": "B2g", "relative_intensity": null, "raman_active": true, "kinetic_energy": "Te 73%, Ir 23%"}, {"frequency_cm-1": 170, "symmetry": "Ag", "relative_intensity": null, "raman_active": true, "kinetic_energy": "Te 66%, Ir 33%"}, {"frequency_cm-1": 172, "symmetry": "Ag", "relative_intensity": null, "raman_active": true, "kinetic_energy": "Te 77%, Ir 21%"}, {"frequency_cm-1": 174, "symmetry": "B1u (∥ c)", "relative_intensity": 18, "raman_active": false, "kinetic_energy": "Te 76%, Ir 22%"}, {"frequency_cm-1": 175, "symmetry": "B2u (∥ b)", "relative_intensity": 17, "raman_active": false, "kinetic_energy": "Te 75%, Ir 21%"}, {"frequency_cm-1": 175, "symmetry": "B1g", "relative_intensity": null, "raman_active": true, "kinetic_energy": "Te 83%"}, {"frequency_cm-1": 176, "symmetry": "B2g", "relative_intensity": null, "raman_active": true, "kinetic_energy": "Te 55%, Ir 44%"}, {"frequency_cm-1": 180, "symmetry": "Au", "relative_intensity": null, "raman_active": false, "kinetic_energy": "Te 57%, Ir 41%"}, {"frequency_cm-1": 182, "symmetry": "B3g", "relative_intensity": null, "raman_active": true, "kinetic_energy": "Te 58%, Ir 41%"}, {"frequency_cm-1": 184, "symmetry": "B2u (∥ b)", "relative_intensity": 0, "raman_active": false, "kinetic_energy": "Te 65%, Ir 35%"}, {"frequency_cm-1": 185, "symmetry": "B3u (∥ a)", "relative_intensity": 32, "raman_active": false, "kinetic_energy": "Te 59%, Ir 39%"}, {"frequency_cm-1": 190, "symmetry": "B1u (∥ c)", "relative_intensity": 4, "raman_active": false, "kinetic_energy": "Te 71%, Ir 29%"}, {"frequency_cm-1": 192, "symmetry": "Ag", "relative_intensity": null, "raman_active": true, "kinetic_energy": "Te 69%, Ir 29%"}, {"frequency_cm-1": 193, "symmetry": "B2u (∥ b)", "relative_intensity": 15, "raman_active": false, "kinetic_energy": "Te 66%, Ir 32%"}, {"frequency_cm-1": 197, "symmetry": "B3g", "relative_intensity": null, "raman_active": true, "kinetic_energy": "Te 59%, Ir 41%"}, {"frequency_cm-1": 205, "symmetry": "B1u (∥ c)", "relative_intensity": 19, "raman_active": false, "kinetic_energy": "Te 51%, Ir 48%"}, {"frequency_cm-1": 205, "symmetry": "B3u (∥ a)", "relative_intensity": 2, "raman_active": false, "kinetic_energy": "Te 65%, Ir 33%"}, {"frequency_cm-1": 206, "symmetry": "Au", "relative_intensity": null, "raman_active": false, "kinetic_energy": "Te 58%, Ir 42%"}, {"frequency_cm-1": 209, "symmetry": "B1g", "relative_intensity": null, "raman_active": true, "kinetic_energy": "Te 87%"}, {"frequency_cm-1": 212, "symmetry": "B2g", "relative_intensity": null, "raman_active": true, "kinetic_energy": "Te 75%, Ir 24%"}, {"frequency_cm-1": 333, "symmetry": "B3g", "relative_intensity": null, "raman_active": true, "kinetic_energy": "P 97%", "motion": "stretches Ir–P"}, {"frequency_cm-1": 334, "symmetry": "B1u (∥ c)", "relative_intensity": 0, "raman_active": false, "kinetic_energy": "P 96%", "motion": "stretches Ir–P"}, {"frequency_cm-1": 334, "symmetry": "B2u (∥ b)", "relative_intensity": 91, "raman_active": false, "kinetic_energy": "P 90%", "motion": "stretches Ir–P"}, {"frequency_cm-1": 335, "symmetry": "Ag", "relative_intensity": null, "raman_active": true, "kinetic_energy": "P 91%", "motion": "stretches Ir–P"}, {"frequency_cm-1": 336, "symmetry": "Au", "relative_intensity": null, "raman_active": false, "kinetic_energy": "P 96%", "motion": "stretches Ir–P"}, {"frequency_cm-1": 338, "symmetry": "B2g", "relative_intensity": null, "raman_active": true, "kinetic_energy": "P 96%", "motion": "stretches Ir–P"}, {"frequency_cm-1": 344, "symmetry": "Ag", "relative_intensity": null, "raman_active": true, "kinetic_energy": "P 95%", "motion": "stretches Ir–P"}, {"frequency_cm-1": 347, "symmetry": "B3u (∥ a)", "relative_intensity": 60, "raman_active": false, "kinetic_energy": "P 93%", "motion": "stretches Ir–P"}, {"frequency_cm-1": 348, "symmetry": "B2u (∥ b)", "relative_intensity": 48, "raman_active": false, "kinetic_energy": "P 95%", "motion": "stretches Ir–P and P–Te"}, {"frequency_cm-1": 349, "symmetry": "B1g", "relative_intensity": null, "raman_active": true, "kinetic_energy": "P 93%", "motion": "stretches Ir–P"}, {"frequency_cm-1": 352, "symmetry": "Ag", "relative_intensity": null, "raman_active": true, "kinetic_energy": "P 95%", "motion": "stretches P–Te and Ir–P"}, {"frequency_cm-1": 352, "symmetry": "B3u (∥ a)", "relative_intensity": 99, "raman_active": false, "kinetic_energy": "P 92%", "motion": "stretches P–Te"}, {"frequency_cm-1": 352, "symmetry": "B2u (∥ b)", "relative_intensity": 25, "raman_active": false, "kinetic_energy": "P 96%", "motion": "stretches Ir–P"}, {"frequency_cm-1": 357, "symmetry": "B1g", "relative_intensity": null, "raman_active": true, "kinetic_energy": "P 90%", "motion": "stretches P–Te and Ir–P"}, {"frequency_cm-1": 357, "symmetry": "Au", "relative_intensity": null, "raman_active": false, "kinetic_energy": "P 95%", "motion": "stretches P–Te"}, {"frequency_cm-1": 360, "symmetry": "B2g", "relative_intensity": null, "raman_active": true, "kinetic_energy": "P 92%", "motion": "stretches P–Te"}, {"frequency_cm-1": 369, "symmetry": "B1u (∥ c)", "relative_intensity": 100, "raman_active": false, "kinetic_energy": "P 95%", "motion": "stretches P–Te"}, {"frequency_cm-1": 376, "symmetry": "B3g", "relative_intensity": null, "raman_active": true, "kinetic_energy": "P 96%", "motion": "stretches P–Te"}, {"frequency_cm-1": 383, "symmetry": "B1g", "relative_intensity": null, "raman_active": true, "kinetic_energy": "P 97%", "motion": "stretches Ir–P"}, {"frequency_cm-1": 395, "symmetry": "B1u (∥ c)", "relative_intensity": 89, "raman_active": false, "kinetic_energy": "P 94%", "motion": "stretches Ir–P"}, {"frequency_cm-1": 396, "symmetry": "B3u (∥ a)", "relative_intensity": 0, "raman_active": false, "kinetic_energy": "P 96%", "motion": "stretches Ir–P"}, {"frequency_cm-1": 397, "symmetry": "Au", "relative_intensity": null, "raman_active": false, "kinetic_energy": "P 96%", "motion": "stretches Ir–P"}, {"frequency_cm-1": 397, "symmetry": "B2g", "relative_intensity": null, "raman_active": true, "kinetic_energy": "P 96%", "motion": "stretches Ir–P"}, {"frequency_cm-1": 412, "symmetry": "B3g", "relative_intensity": null, "raman_active": true, "kinetic_energy": "P 92%", "motion": "stretches Ir–P"}]}, "structure": {"cell": {"a": 6.069, "b": 6.089, "c": 12.305}, "sites": [["Ir", "8c", 0.0209, 0.174, 0.1418], ["P", "8c", 0.123, 0.5455, 0.1898], ["Te", "8c", 0.1197, 0.2112, 0.9271]], "relaxed_in": "r²SCAN", "starting_structure": "a calculated one from the Materials Project"}, "ground_state": {"method": "r²SCAN", "program": "dft", "energy_above_hull_meV_per_atom": 36, "magnetic_order": "none"}, "notes_on_the_results": {"notes": ["The second strongest line, at 352 cm⁻¹, is 99% as strong as the strongest, so a small error could make them change places.", "The Born charges, as means over directions and each element's atoms, are −4.31 for Ir, 2.87 for P and 1.44 for Te. A line's dipole needn't follow from the mean Born charges, since their principal values run from 2.20 to 3.77 for P and from 1.06 to 1.85 for Te.", "The remaining notes are on the crystal's structure and ground state.", "Another structure of this formula, one built by analogy with a form of IrAsTe, in space group P2_13, lies 28 meV per atom below the crystal.", "Without spin–orbit coupling, a narrow gap in r²SCAN of a compound of Sb, Te, Hg or Tl can be too wide as well as too narrow."]}, "run_times": {"this_property": ["r²SCAN DFPT Γ-point phonons, permittivity and Born charges with their ground state (24 atoms, 48 k-points, further k-points of its own for the field's response): 3.3 min on 16 vCPUs (AMD EPYC)."]}}